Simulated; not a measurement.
{"material": "monolayer PdSe₂ on Pb(100)", "family": "contacts to monolayer semiconductors", "design": {"channel": "PdSe2", "contact": "Pb", "face": "(100)"}, "system": "monolayer PdSe₂ on Pb(100)", "channel": "PdSe₂", "contact": "Pb", "contact_structure": "fcc", "contact_face": "(100)", "method": "One unstrained sheet on a slab of the contact, relaxed in r²SCAN+rVV10 by our DFT code, with 0.1 eV of Gaussian smearing, from a structure that the learned potential PET-MAD had chosen and relaxed. The free sheet's HSE06 band edges, with spin–orbit shifts from r²SCAN in VASP, are placed by the electrostatic potential at the sheet's innermost atoms. The values are the cells' weighted mean.", "check_against_measurements": {"summary": "Against published spectra of 18 monolayers on clean conductors (such as those of Bruix et al.), hole barriers were 0.20 eV off (root mean square, and 0.64 at worst), and the change from one channel to another 0.13 eV off, while three monolayer transistors' electron barriers (Xing et al. and Liu et al.) were 0.16 to 0.63 eV under the calculated ones. The change from one contact to another is much less sure: in those spectra it was 0.23 eV off, no better than predicting no change (0.20), and in devices, mostly of thicker flakes that were calculated as one sheet, it was 0.34 eV off against 0.42, a gain that rests on one laboratory's series, with only 5 of 14 large calculated changes measured at half their size or more. One more measured contact gave no result, as its relaxation didn't settle. A later comparison, with one spectrum each of MoSSe, WSSe, PtTe₂, phosphorene, arsenene and PbI₂ (such as that of Sakano et al.), was worse: their hole barriers were 0.38 eV off (0.73 for phosphorene), and a change of channel 0.41 eV, against 0.73 for predicting none. Beyond those, only the dichalcogenides of Mo and W, PtSe₂, InSe and GaSe were compared. The other properties, the metallic compounds and most of the other contacts weren't.", "properties": {"electron barrier": {"bar": "missed, with an error of 0.23 eV in a change of contact in spectra, against 0.20 for predicting no change, though it met the bar in devices and, over all the spectra, for a change of channel", "least_change_taken_as_resolved": "0.45 eV"}, "hole barrier": {"bar": "missed, with an error of 0.23 eV in a change of contact in spectra, against 0.20 for predicting no change, though it met the bar in devices and, over all the spectra, for a change of channel", "least_change_taken_as_resolved": "0.45 eV"}}, "failed": {"a barrier's change between two contacts, against spectra": "an error in a change of 0.23 eV, against a bar of 0.40 and 0.20 for predicting no change, though it beat that against devices"}}, "limits": "This is an ideal, clean and static contact to an undoped sheet, unlike a metal that is evaporated straight onto one. The free sheet's edges are moved rigidly, which leaves out the contact's screening of the gap and the mixing of their states. Barriers read from transistors can be far lower. Only pure Fe, Co and Ni have spin, and no charge density wave is looked for, though a contact's free top layer can relax into one. The sheet can shift one thin slab's work function by up to about 0.3 eV.", "caution": "Some of these results are doubtful; see the notes after them.", "definitions": "The electron barrier is the sheet's conduction edge less the Fermi level, and the hole barrier the Fermi level less its valence edge. The spacing is between the two facing planes of atoms. The work of separation parts the two without letting either relax.", "free_sheet": {"structure": "pentagonal", "lattice_A": [5.642, 5.847], "ionisation_energy_eV": 5.971, "electron_affinity_eV": 3.726}, "values": {"electron_barrier_eV": 0.711, "hole_barrier_eV": 1.534, "work_function_of_slab_underside_eV": 3.991, "vacuum_level_change_on_adding_sheet_eV": 0.557, "rigid_work_of_separation_J_per_m2": 0.477, "spacing_between_outer_planes_A": 2.801}, "cells": [{"contact_thickness": "4 planes", "contact_strains": [0.0351, -0.0012], "area_A2": 164.92, "weight": 0.5, "values": {"electron_barrier_eV": 0.749, "hole_barrier_eV": 1.496, "work_function_of_slab_underside_eV": 4.058, "vacuum_level_change_on_adding_sheet_eV": 0.519, "rigid_work_of_separation_J_per_m2": 0.435, "spacing_between_outer_planes_A": 2.858}, "largest_force_eV_per_A": 0.018, "structure_from_learned_potential": {"cell_A": [[-11.283, 5.847, 0.0], [-5.642, -11.693, 0.0], [0.0, 0.0, 25.837]], "symbols": ["Se", "Se", "Pd", "Pd", "Se", "Se", "Se", "Se", "Pd", "Pd", "Se", "Se", "Se", "Se", "Pd", "Pd", "Se", "Se", "Se", "Se", "Pd", "Pd", "Se", "Se", "Se", "Se", "Pd", "Pd", "Se", "Se", "Pb", "Pb", "Pb", "Pb", "Pb", "Pb", "Pb", "Pb", "Pb", "Pb", "Pb", "Pb", "Pb", "Pb", "Pb", "Pb", "Pb", "Pb", "Pb", "Pb", "Pb", "Pb", "Pb", "Pb", "Pb", "Pb", "Pb", "Pb", "Pb", "Pb", "Pb", "Pb", "Pb", "Pb", "Pb", "Pb", "Pb", "Pb", "Pb", "Pb", "Pb", "Pb", "Pb", "Pb", "Pb", "Pb", "Pb", "Pb", "Pb", "Pb", "Pb", "Pb"], "positions_A": [[-11.818, -5.686, 18.57], [-10.195, -2.727, 18.72], [-9.623, -4.926, 17.811], [-6.807, -1.969, 17.854], [-9.06, -1.337, 17.116], [-7.36, -4.246, 17.198], [-11.774, 0.228, 18.835], [-10.149, 3.173, 18.705], [-9.644, 0.933, 17.848], [-6.825, 3.872, 17.581], [-9.119, 4.586, 17.078], [-7.493, 1.607, 16.892], [-6.238, -5.619, 18.8], [-4.642, -2.639, 18.795], [-4.011, -4.895, 18.088], [-1.118, -1.99, 18.038], [-3.334, -1.363, 17.249], [-1.768, -4.236, 17.373], [-6.223, 0.312, 18.47], [-4.632, 3.161, 18.408], [-3.991, 0.942, 17.666], [-1.131, 3.852, 17.92], [-3.294, 4.554, 17.012], [-1.68, 1.586, 17.123], [-0.571, 0.26, 18.798], [1.038, 3.157, 18.838], [1.628, 0.956, 17.97], [4.509, 3.867, 18.01], [2.264, 4.565, 17.348], [3.84, 1.666, 17.214], [-4.33, -6.735, 14.328], [-7.369, -8.502, 14.245], [-0.03, 0.014, 14.358], [-3.032, -1.831, 14.242], [-6.059, -3.606, 14.32], [-9.181, -5.307, 14.279], [-12.124, -7.234, 14.384], [-4.701, 1.342, 14.421], [-7.754, -0.451, 14.239], [-10.868, -2.219, 14.359], [-13.902, -4.074, 14.225], [-9.586, 2.69, 14.287], [-12.588, 0.882, 14.33], [-13.236, -1.574, 11.986], [-4.991, -9.22, 11.986], [-14.538, -6.521, 11.986], [-11.934, 3.373, 11.986], [-3.689, -4.272, 11.986], [-6.726, -6.071, 11.986], [-9.764, -7.87, 11.986], [-2.387, 0.675, 11.986], [-5.425, -1.124, 11.986], [-8.462, -2.923, 11.986], [-11.5, -4.722, 11.986], [-7.16, 2.024, 11.986], [-10.198, 0.225, 11.986], [-10.849, -2.249, 9.282], [-13.887, -4.048, 9.282], [-12.151, -7.196, 9.282], [-9.547, 2.698, 9.282], [-12.585, 0.9, 9.282], [-4.34, -6.746, 9.282], [-7.377, -8.545, 9.282], [0.0, 0.0, 9.282], [-3.038, -1.799, 9.282], [-6.076, -3.598, 9.282], [-9.113, -5.397, 9.282], [-4.774, 1.349, 9.282], [-7.811, -0.45, 9.282], [-8.462, -2.923, 7.0], [-11.5, -4.722, 7.0], [-9.764, -7.87, 7.0], [-7.16, 2.024, 7.0], [-10.198, 0.225, 7.0], [-13.236, -1.574, 7.0], [-4.991, -9.22, 7.0], [-14.538, -6.521, 7.0], [-11.934, 3.373, 7.0], [-3.689, -4.272, 7.0], [-6.726, -6.071, 7.0], [-2.387, 0.675, 7.0], [-5.425, -1.124, 7.0]]}, "structure_after_dft": {"cell_A": [[-11.283, 5.847, 0.0], [-5.642, -11.693, 0.0], [0.0, 0.0, 25.837]], "symbols": ["Se", "Se", "Pd", "Pd", "Se", "Se", "Se", "Se", "Pd", "Pd", "Se", "Se", "Se", "Se", "Pd", "Pd", "Se", "Se", "Se", "Se", "Pd", "Pd", "Se", "Se", "Se", "Se", "Pd", "Pd", "Se", "Se", "Pb", "Pb", "Pb", "Pb", "Pb", "Pb", "Pb", "Pb", "Pb", "Pb", "Pb", "Pb", "Pb", "Pb", "Pb", "Pb", "Pb", "Pb", "Pb", "Pb", "Pb", "Pb", "Pb", "Pb", "Pb", "Pb", "Pb", "Pb", "Pb", "Pb", "Pb", "Pb", "Pb", "Pb", "Pb", "Pb", "Pb", "Pb", "Pb", "Pb", "Pb", "Pb", "Pb", "Pb", "Pb", "Pb", "Pb", "Pb", "Pb", "Pb", "Pb", "Pb"], "positions_A": [[-11.812, -5.683, 18.692], [-10.217, -2.709, 18.686], [-9.645, -4.924, 17.86], [-6.804, -1.987, 17.819], [-9.023, -1.326, 17.012], [-7.401, -4.254, 17.174], [-11.736, 0.222, 18.686], [-10.176, 3.154, 18.592], [-9.621, 0.95, 17.697], [-6.797, 3.881, 17.664], [-9.051, 4.603, 17.024], [-7.419, 1.646, 16.876], [-6.238, -5.663, 18.754], [-4.692, -2.697, 18.838], [-4.028, -4.908, 18.05], [-1.14, -1.98, 17.955], [-3.401, -1.358, 17.265], [-1.816, -4.206, 17.313], [-6.231, 0.271, 18.515], [-4.651, 3.122, 18.562], [-4.012, 0.935, 17.743], [-1.156, 3.844, 17.848], [-3.379, 4.543, 17.084], [-1.739, 1.593, 17.084], [-0.527, 0.234, 18.71], [1.013, 3.129, 18.744], [1.649, 0.954, 17.863], [4.516, 3.871, 17.901], [2.265, 4.567, 17.28], [3.904, 1.635, 17.181], [-4.391, -6.706, 14.235], [-7.353, -8.475, 14.243], [-0.013, -0.049, 14.318], [-2.996, -1.766, 14.189], [-6.019, -3.56, 14.269], [-9.185, -5.316, 14.259], [-12.123, -7.245, 14.356], [-4.656, 1.4, 14.385], [-7.717, -0.461, 14.213], [-10.946, -2.266, 14.333], [-13.962, -4.071, 14.197], [-9.587, 2.646, 14.289], [-12.543, 0.794, 14.238], [-13.236, -1.574, 11.964], [-4.991, -9.22, 11.964], [-14.538, -6.521, 11.964], [-11.934, 3.373, 11.964], [-3.689, -4.272, 11.964], [-6.726, -6.071, 11.964], [-9.764, -7.87, 11.964], [-2.387, 0.675, 11.964], [-5.425, -1.124, 11.964], [-8.462, -2.923, 11.964], [-11.5, -4.722, 11.964], [-7.16, 2.024, 11.964], [-10.198, 0.225, 11.964], [-10.849, -2.249, 9.342], [-13.887, -4.048, 9.342], [-12.151, -7.196, 9.342], [-9.547, 2.698, 9.342], [-12.585, 0.9, 9.342], [-4.34, -6.746, 9.342], [-7.377, -8.545, 9.342], [0.0, 0.0, 9.342], [-3.038, -1.799, 9.342], [-6.076, -3.598, 9.342], [-9.113, -5.397, 9.342], [-4.774, 1.349, 9.342], [-7.811, -0.45, 9.342], [-8.462, -2.923, 7.086], [-11.5, -4.722, 7.086], [-9.764, -7.87, 7.086], [-7.16, 2.024, 7.086], [-10.198, 0.225, 7.086], [-13.236, -1.574, 7.086], [-4.991, -9.22, 7.086], [-14.538, -6.521, 7.086], [-11.934, 3.373, 7.086], [-3.689, -4.272, 7.086], [-6.726, -6.071, 7.086], [-2.387, 0.675, 7.086], [-5.425, -1.124, 7.086]]}}, {"contact_thickness": "5 planes", "contact_strains": [0.0351, -0.0012], "area_A2": 164.92, "weight": 0.5, "values": {"electron_barrier_eV": 0.673, "hole_barrier_eV": 1.572, "work_function_of_slab_underside_eV": 3.923, "vacuum_level_change_on_adding_sheet_eV": 0.594, "rigid_work_of_separation_J_per_m2": 0.519, "spacing_between_outer_planes_A": 2.743}, "largest_force_eV_per_A": 0.035, "structure_from_learned_potential": {"cell_A": [[-11.283, 5.847, 0.0], [-5.642, -11.693, 0.0], [0.0, 0.0, 28.146]], "symbols": ["Se", "Se", "Pd", "Pd", "Se", "Se", "Se", "Se", "Pd", "Pd", "Se", "Se", "Se", "Se", "Pd", "Pd", "Se", "Se", "Se", "Se", "Pd", "Pd", "Se", "Se", "Se", "Se", "Pd", "Pd", "Se", "Se", "Pb", "Pb", "Pb", "Pb", "Pb", "Pb", "Pb", "Pb", "Pb", "Pb", "Pb", "Pb", "Pb", "Pb", "Pb", "Pb", "Pb", "Pb", "Pb", "Pb", "Pb", "Pb", "Pb", "Pb", "Pb", "Pb", "Pb", "Pb", "Pb", "Pb", "Pb", "Pb", "Pb", "Pb", "Pb", "Pb", "Pb", "Pb", "Pb", "Pb", "Pb", "Pb", "Pb", "Pb", "Pb", "Pb", "Pb", "Pb", "Pb", "Pb", "Pb", "Pb", "Pb", "Pb", "Pb", "Pb", "Pb", "Pb", "Pb", "Pb", "Pb", "Pb", "Pb", "Pb", "Pb"], "positions_A": [[-11.662, -5.811, 20.778], [-10.061, -2.885, 20.938], [-9.471, -5.06, 19.994], [-6.653, -2.102, 20.148], [-8.897, -1.449, 19.384], [-7.182, -4.379, 19.476], [-11.617, 0.051, 21.146], [-9.988, 3.032, 21.056], [-9.501, 0.797, 20.167], [-6.681, 3.737, 19.834], [-8.994, 4.427, 19.379], [-7.36, 1.467, 19.187], [-6.1, -5.771, 21.108], [-4.514, -2.779, 21.142], [-3.873, -5.031, 20.42], [-0.96, -2.121, 20.404], [-3.174, -1.507, 19.608], [-1.625, -4.36, 19.744], [-6.073, 0.178, 20.771], [-4.487, 3.033, 20.662], [-3.844, 0.804, 19.959], [-0.97, 3.708, 20.194], [-3.122, 4.404, 19.259], [-1.528, 1.434, 19.41], [-0.415, 0.14, 21.123], [1.197, 3.018, 21.114], [1.768, 0.818, 20.238], [4.657, 3.73, 20.214], [2.397, 4.45, 19.616], [3.959, 1.53, 19.424], [-4.302, -6.712, 16.722], [-7.369, -8.49, 16.59], [-0.064, 0.022, 16.756], [-3.021, -1.851, 16.626], [-6.052, -3.639, 16.677], [-9.318, -5.136, 16.757], [-12.055, -7.298, 16.76], [-4.623, 1.295, 16.841], [-7.722, -0.447, 16.568], [-10.928, -2.134, 16.852], [-13.932, -4.098, 16.553], [-9.591, 2.709, 16.659], [-12.564, 0.884, 16.762], [-13.236, -1.574, 14.296], [-4.991, -9.22, 14.296], [-14.538, -6.521, 14.296], [-11.934, 3.373, 14.296], [-3.689, -4.272, 14.296], [-6.726, -6.071, 14.296], [-9.764, -7.87, 14.296], [-2.387, 0.675, 14.296], [-5.425, -1.124, 14.296], [-8.462, -2.923, 14.296], [-11.5, -4.722, 14.296], [-7.16, 2.024, 14.296], [-10.198, 0.225, 14.296], [-10.849, -2.249, 11.862], [-13.887, -4.048, 11.862], [-12.151, -7.196, 11.862], [-9.547, 2.698, 11.862], [-12.585, 0.9, 11.862], [-4.34, -6.746, 11.862], [-7.377, -8.545, 11.862], [0.0, 0.0, 11.862], [-3.038, -1.799, 11.862], [-6.076, -3.598, 11.862], [-9.113, -5.397, 11.862], [-4.774, 1.349, 11.862], [-7.811, -0.45, 11.862], [-8.462, -2.923, 9.296], [-11.5, -4.722, 9.296], [-9.764, -7.87, 9.296], [-7.16, 2.024, 9.296], [-10.198, 0.225, 9.296], [-13.236, -1.574, 9.296], [-4.991, -9.22, 9.296], [-14.538, -6.521, 9.296], [-11.934, 3.373, 9.296], [-3.689, -4.272, 9.296], [-6.726, -6.071, 9.296], [-2.387, 0.675, 9.296], [-5.425, -1.124, 9.296], [-6.076, -3.598, 7.0], [-9.113, -5.397, 7.0], [-7.377, -8.545, 7.0], [-4.774, 1.349, 7.0], [-7.811, -0.45, 7.0], [-10.849, -2.249, 7.0], [-13.887, -4.048, 7.0], [-12.151, -7.196, 7.0], [-9.547, 2.698, 7.0], [-12.585, 0.9, 7.0], [-4.34, -6.746, 7.0], [0.0, 0.0, 7.0], [-3.038, -1.799, 7.0]]}, "structure_after_dft": {"cell_A": [[-11.283, 5.847, 0.0], [-5.642, -11.693, 0.0], [0.0, 0.0, 28.146]], "symbols": ["Se", "Se", "Pd", "Pd", "Se", "Se", "Se", "Se", "Pd", "Pd", "Se", "Se", "Se", "Se", "Pd", "Pd", "Se", "Se", "Se", "Se", "Pd", "Pd", "Se", "Se", "Se", "Se", "Pd", "Pd", "Se", "Se", "Pb", "Pb", "Pb", "Pb", "Pb", "Pb", "Pb", "Pb", "Pb", "Pb", "Pb", "Pb", "Pb", "Pb", "Pb", "Pb", "Pb", "Pb", "Pb", "Pb", "Pb", "Pb", "Pb", "Pb", "Pb", "Pb", "Pb", "Pb", "Pb", "Pb", "Pb", "Pb", "Pb", "Pb", "Pb", "Pb", "Pb", "Pb", "Pb", "Pb", "Pb", "Pb", "Pb", "Pb", "Pb", "Pb", "Pb", "Pb", "Pb", "Pb", "Pb", "Pb", "Pb", "Pb", "Pb", "Pb", "Pb", "Pb", "Pb", "Pb", "Pb", "Pb", "Pb", "Pb", "Pb"], "positions_A": [[-11.653, -5.817, 20.878], [-10.068, -2.868, 20.914], [-9.493, -5.056, 20.026], [-6.65, -2.116, 20.06], [-8.882, -1.446, 19.276], [-7.223, -4.386, 19.418], [-11.574, 0.059, 21.012], [-9.995, 3.027, 20.932], [-9.475, 0.82, 20.012], [-6.66, 3.755, 19.857], [-8.94, 4.465, 19.29], [-7.313, 1.516, 19.099], [-6.082, -5.797, 21.022], [-4.55, -2.823, 21.106], [-3.869, -5.033, 20.324], [-0.96, -2.106, 20.297], [-3.205, -1.49, 19.575], [-1.633, -4.335, 19.652], [-6.081, 0.149, 20.734], [-4.508, 3.004, 20.759], [-3.855, 0.81, 19.964], [-0.994, 3.717, 20.084], [-3.205, 4.404, 19.283], [-1.565, 1.452, 19.329], [-0.361, 0.121, 21.025], [1.174, 3.01, 20.988], [1.796, 0.833, 20.113], [4.677, 3.742, 20.123], [2.42, 4.458, 19.521], [4.038, 1.515, 19.381], [-4.353, -6.672, 16.622], [-7.375, -8.491, 16.563], [-0.044, -0.058, 16.685], [-3.019, -1.806, 16.545], [-6.014, -3.603, 16.61], [-9.291, -5.229, 16.668], [-12.034, -7.304, 16.749], [-4.574, 1.372, 16.842], [-7.722, -0.455, 16.487], [-11.0, -2.236, 16.781], [-13.956, -4.093, 16.505], [-9.586, 2.686, 16.633], [-12.573, 0.815, 16.624], [-13.236, -1.574, 14.298], [-4.991, -9.22, 14.298], [-14.538, -6.521, 14.298], [-11.934, 3.373, 14.298], [-3.689, -4.272, 14.298], [-6.726, -6.071, 14.298], [-9.764, -7.87, 14.298], [-2.387, 0.675, 14.298], [-5.425, -1.124, 14.298], [-8.462, -2.923, 14.298], [-11.5, -4.722, 14.298], [-7.16, 2.024, 14.298], [-10.198, 0.225, 14.298], [-10.849, -2.249, 11.886], [-13.887, -4.048, 11.886], [-12.151, -7.196, 11.886], [-9.547, 2.698, 11.886], [-12.585, 0.9, 11.886], [-4.34, -6.746, 11.886], [-7.377, -8.545, 11.886], [0.0, 0.0, 11.886], [-3.038, -1.799, 11.886], [-6.076, -3.598, 11.886], [-9.113, -5.397, 11.886], [-4.774, 1.349, 11.886], [-7.811, -0.45, 11.886], [-8.462, -2.923, 9.359], [-11.5, -4.722, 9.359], [-9.764, -7.87, 9.359], [-7.16, 2.024, 9.359], [-10.198, 0.225, 9.359], [-13.236, -1.574, 9.359], [-4.991, -9.22, 9.359], [-14.538, -6.521, 9.359], [-11.934, 3.373, 9.359], [-3.689, -4.272, 9.359], [-6.726, -6.071, 9.359], [-2.387, 0.675, 9.359], [-5.425, -1.124, 9.359], [-6.076, -3.598, 7.129], [-9.113, -5.397, 7.129], [-7.377, -8.545, 7.129], [-4.774, 1.349, 7.129], [-7.811, -0.45, 7.129], [-10.849, -2.249, 7.129], [-13.887, -4.048, 7.129], [-12.151, -7.196, 7.129], [-9.547, 2.698, 7.129], [-12.585, 0.9, 7.129], [-4.34, -6.746, 7.129], [0.0, 0.0, 7.129], [-3.038, -1.799, 7.129]]}}], "notes_on_the_results": {"known_limit": "For monolayer PdSe₂ on Pb(100), the barriers depend on where in the sheet its HSE06 edges are lined up. If r²SCAN+rVV10's potential is read at the face that is away from the contact, in place of the innermost atoms, the electron barrier is about 0.13 eV higher, and the hole barrier as much lower, which is 6% of the sheet's gap. Which reading is the better is untested here, so that is an uncertainty, and not a correction. Both come from the same runs of our DFT code, and differ because the contact doesn't shift the potential evenly through the sheet.", "notes": ["in the second cell, the atoms of the sheet's lowest plane lie from 2.46 to 3.01 Å over the contact's top plane, and the barriers are means over places that differ by up to 0.05 eV"]}, "run_times": ["starting structure from the learned potential PET-MAD, 2 runs (82 to 95 atoms): 39 to 82 s each on 16 vCPUs (AMD EPYC, Intel Xeon).", "r²SCAN+rVV10 relaxation in our DFT code, 2 runs (82 to 95 atoms): 1,016 to 1,073 s each on 16 vCPUs (AMD EPYC).", "r²SCAN+rVV10 single point in our DFT code, 2 runs (82 to 95 atoms): 106 to 261 s each on 60 vCPUs (Intel Xeon).", "r²SCAN+rVV10 single points on the whole and its two parts in our DFT code, 2 runs (82 to 95 atoms): 348 to 566 s each on 16 vCPUs (AMD EPYC)."]}